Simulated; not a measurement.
{"formula": "CaSn2GeTe4", "space_group": "P2/m", "property": "spin–orbit splittings at the band edges", "method": {"name": "r²SCAN with spin–orbit coupling", "program": "dft", "known_error": "In our tests on 11 semiconductors with no atom heavier than tellurium, r²SCAN's split-off energies were typically 5% under the measured ones (in Carrier and Wei, arXiv:cond-mat/0403409), while its gaps are usually too narrow, and its spin splittings have had only one test against measurement (Sakano et al., arXiv:1205.3005)."}, "notes": ["The bands, and so the gap, were made self-consistent with spin–orbit coupling, with no atom moved.", "The crystal has an inversion, which with time reversal keeps every level twofold, so no band's spins are split.", "Coordinates of k are in the reciprocal axes of the conventional cell.", "The remaining notes are on the crystal's structure and ground state.", "The ground state's two gaps alone don't show whether spin–orbit coupling has inverted the bands.", "With spin–orbit coupling a gap in r²SCAN+rVV10 is usually too narrow, unless the bands are inverted, so it needn't be nearer the real one than the gap without."], "caution": "Some of these results are doubtful; see the notes after them.", "structure": {"cell": {"a": 7.672, "b": 4.413, "c": 7.689, "beta": 109.41}, "sites": [["Ca", "1a", 0, 0, 0], ["Sn", "1e", 0.5, 0.5, 0], ["Sn", "1g", 0.5, 0, 0.5], ["Ge", "1f", 0, 0.5, 0.5], ["Te", "2m", 0.238, 0, 0.7386], ["Te", "2n", 0.2428, 0.5, 0.2552]], "relaxed_in": "r²SCAN+rVV10", "starting_structure": "a calculated one from the Alexandria database"}, "values": {"r²SCAN_gap_without_the_coupling_eV": 0.32, "r²SCAN_gap_with_the_coupling_eV": 0.08, "valence_top_at": "zone-boundary point k = (0.5, 0, 0)", "conduction_bottom_at": "zone-boundary point k = (0.5, 0.5, −0.5)", "valence_spin_splitting_meV": 0, "valence_spin_splitting_coefficient_α_eV_Å": 0, "conduction_split_off_energy_eV": 0.31, "conduction_spin_splitting_meV": 0, "conduction_spin_splitting_coefficient_α_eV_Å": 0}, "ground_state": {"method": "r²SCAN+rVV10", "program": "dft", "energy_above_hull_meV_per_atom": 60, "magnetic_order": "none"}, "notes_on_the_results": {"notes": ["In so narrow a gap the coupling may have inverted the bands, which this calculation doesn't check.", "Without the coupling, the conduction edge at Γ has three levels within 79 meV. With it, the second pair of levels there lies 293 meV higher than the first, and the third 337 meV higher. That fits one threefold level which the crystal field has split, with a split-off energy of 308 meV, though the levels' orbitals weren't examined.", "Without the coupling, the valence edge isn't a threefold level that lies clear of the other bands, so it gets no split-off energy.", "The remaining notes are on the crystal's structure and ground state.", "In r²SCAN+rVV10, a gap as narrow as this crystal's is often half the real one, or less."]}, "run_times": {"this_property": ["r²SCAN single point, 2 runs (8 atoms): 8 s (36 k-points) and 17 s (144 k-points) on 4 vCPUs (AMD EPYC).", "r²SCAN single point with band energies (8 atoms, 96 k-points, bands at 135 k-points): 13 s on 16 vCPUs (AMD EPYC).", "r²SCAN single point with band energies (8 atoms, 96 k-points, bands at 49 k-points): 16 s on 4 vCPUs (AMD EPYC).", "r²SCAN+SOC single point with band energies (8 atoms, 54 k-points, with a search for the band edges over many further k-points): 15 s on 16 vCPUs (AMD EPYC).", "Together these used 10 vCPU-minutes."]}}